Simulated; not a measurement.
{"capacitor": "A film of polar (Pca2₁) Hf₀.₅Zr₀.₅O₂ (001), 8 cation planes thick, at the polar bulk's lattice, between O-ended RuO₂(100) electrodes, with 1/2 O removed and 1/2 N added for each outermost cation at the top face", "model": "It's a periodic stack at 0 K, which starts as one domain with abrupt, coherent interfaces, though the search may move their outermost anions. One slab of the electrode joins the film's top to the next image's bottom, which shorts the capacitor. The cell's area is 79.2 Å², each plane has 6 of the film's cations, and the electrodes are strained onto it. The alloy is one ordered arrangement, with the same composition in every layer, so its gap can differ from a random alloy's. Unless a change is named, the film starts stoichiometric, with each face ending in half of a plane of O, one for each outermost cation. Polarisation is counted from the cubic fluorite's, with every O kept between its two planes of cations.", "method": "Plane-wave PAW DFT in VASP 6.6.1 at 520 eV, with 2 irreducible k-points, Gaussian smearing of 0.15 eV and no spin. For each face the learned potential PET-MAD proposed structures, from a basin-hopping search of the registry and the outermost atoms' places, at one orientation of the electrode. Where it found several low ones, they were ranked by three DFT steps each, in a film of 6 cation planes whose middle was held as in the bulk. The whole stack's atoms and its third cell vector were then relaxed in r²SCAN+rVV10, with PET-MAD proposing the steps. Every other method is a single point on that structure. A barrier is the distance from the Fermi level to the film's band edge, extrapolated to its outermost cations along the straight line of the electrostatic potential at its middle's atoms, whose slope is the field. In a polar (001) fluorite that line is fitted with a tail from each face, which falls to 31% a plane, so its field is the one that the middle would have without the faces' distortions. r²SCAN+rVV10's edges are those of a crystal that repeats the film's middle, on a Γ-centred mesh and without spin–orbit coupling. Each other method's edges are those, moved by its difference from r²SCAN+rVV10 in the bulk. r²SCAN+rVV10, PBEsol, LDA and RPBE, whose gaps are too small, are each self-consistent in the whole stack, as is TASK, whose gap is wider. The values with HSE06's edges keep r²SCAN+rVV10's potential and Fermi level in the stack. The polarisation is the Berry phase of the crystal that repeats the middle, and the displacement field adds the electrons' response to the film's field, by PBEsol's optical permittivity. A layer's offset is null where it lacks a fifth or more of the bulk's anions. A contact is a pair within 1.2 times the sum of its covalent radii, and isn't a bond where anions lie between two metals.", "known_errors": "These ideal interfaces miss our marks against measured ones, which are rough, oxidised and full of defects. Our 52 barriers with HSE06's edges are a mean of 0.6 eV (28%) off, counting three that we couldn't calculate as wholly wrong, and their changes between electrodes 0.47 eV (94%), with 71% of signs right. In GaN the Fermi level always came out too near the valence band, by up to 1.2 eV. In our own tests, HSE06 in the whole stack differed from its edges alone by a mean of 0.15 eV, and by up to 0.7 (25%). An electrode twice as thick moved two stacks' barriers by up to 0.07 eV (3%), and Quantum ESPRESSO matched VASP's PBEsol barriers to a mean of 0.01 eV (under 1%). The barriers' changes on switching also miss our mark. Eight are a mean of 0.7 eV (130%) from measured ones, which is worse than guessing no change. SrRuO₃'s screening length on BaTiO₃ is 2.1 and 3.4 times two measured ones. An electrode twice as thick moved two stacks' changes by 0.05 eV (14 and 10%). The four built-in voltages that we checked against measurements were a mean of 1.3 V (about 190%) off, and two had the wrong sign. These energies have no measured values to be checked against. Faces of nearly the same energy can have very different barriers, and the search can miss a lower one. Between HfO₂, Hf₀.₅Zr₀.₅O₂ and ZrO₂ on one electrode, beyond the usual shift between those films, 30% of the barriers differed by over 0.25 eV (14% of their mean), and the worst by 2.5 eV, which can reverse the change on switching. So such a difference may come from the face that was found, and not from the film or electrode.", "numerical_checks": {"polarised_upwards": "The relaxation took 14 DFT points, and left a largest force of 0.031 eV/Å. With the faces' tails fitted, r²SCAN+rVV10's voltage across the film, as the top's barrier less the bottom's, is -1.88 V, where a plain line gives -1.91. A single point with spin ended with moments of up to 1.33 µB, on Ru, and an energy 1.162 eV a cell lower. A finer k-mesh moves PBEsol's barriers by up to 0.012 eV (0.3% of its gap), and the voltage across the film from -1.679 to -1.662 V (by 1%). Spin moves r²SCAN+rVV10's barriers by up to 0.035 eV (0.8% of its gap), and the voltage across the film from -1.883 to -1.893 V (by 1%).", "polarised_downwards": "The relaxation took 6 DFT points, and left a largest force of 0.021 eV/Å. With the faces' tails fitted, r²SCAN+rVV10's voltage across the film, as the top's barrier less the bottom's, is 0.99 V, where a plain line gives 0.98. A single point with spin ended with moments of up to 1.24 µB, on Ru, and an energy 1.179 eV a cell lower. A finer k-mesh moves PBEsol's barriers by up to 0.007 eV (0.2% of its gap), and the voltage across the film from 0.894 to 0.891 V (by 0%). Spin moves r²SCAN+rVV10's barriers by up to 0.134 eV (2.9% of its gap), and the voltage across the film from 0.991 to 1.075 V (by 8%)."}, "doubts": ["In the capacitor that it's compared with, spin moves r²SCAN+rVV10's barriers by up to 0.140 eV (3.0% of its gap), and the voltage across the film from -1.591 to -1.704 V (by 7%)."], "the_film's_bulk": {"lattice": "stress-free", "atoms_in_its_cell": 12, "that_cell's_r²SCAN+rVV10_edges_A": [5.245, 5.035, 5.057], "angles_deg": [90.0, 90.0, 90.0], "gaps_eV": {"r²SCAN+rVV10": 4.59, "PBEsol": 4.03, "LDA": 3.97, "RPBE": 4.14, "TASK": 5.33, "HSE06": 5.75}, "the_polar_phase's_r²SCAN+rVV10_polarisation_across_the_film_uC_per_cm2": 54.7, "its_PBEsol_optical_permittivity": 5.22}, "the_electrodes": {"crystal": "rutile RuO₂", "face": "O-ended RuO₂(100)", "r²SCAN+rVV10_bulk_a_b_c_A": [4.474, 4.474, 3.113], "principal_strains_to_fit_the_film_percent": [-1.3, -4.0], "atomic_planes": 15, "atoms_in_its_first_plane": {"O": 6}}, "on_switching": {"about": "Each polarity has its own lowest interfaces, so these include any change in their bonding or registry, which a real electrode may not follow. The effective screening length is ε₀ times the barrier's change over the displacement field's, and is negative where that bonding outweighs the imperfect screening.", "the_bottom_electrode": {"electron_barrier_with_the_polarisation_pointing_away_less_towards_it_eV": {"r²SCAN+rVV10": 1.86, "PBEsol": 1.7, "LDA": 1.69, "RPBE": 1.69, "TASK": 2.03, "the_methods_agree_in_sign": "yes", "PBEsol_on_a_finer_k-mesh": 1.68, "r²SCAN+rVV10_with_spin": 1.97}, "r²SCAN+rVV10_effective_screening_length_A": 0.245}, "the_top_electrode": {"electron_barrier_with_the_polarisation_pointing_away_less_towards_it_eV": {"r²SCAN+rVV10": 1.01, "PBEsol": 0.87, "LDA": 0.87, "RPBE": 0.88, "TASK": 1.1, "the_methods_agree_in_sign": "yes", "PBEsol_on_a_finer_k-mesh": 0.87, "r²SCAN+rVV10_with_spin": 0.99}, "r²SCAN+rVV10_effective_screening_length_A": 0.133}, "built-in_voltage_as_the_top's_electron_barrier_less_the_bottom's_interpolated_to_no_displacement_field_V": {"r²SCAN+rVV10": -0.78, "PBEsol": -0.69, "LDA": -0.67, "RPBE": -0.69, "TASK": -0.86, "the_methods_agree_in_sign": "yes"}, "mean_of_the_two_electron_barriers_upwards_less_downwards_eV": {"r²SCAN+rVV10": 0.43, "PBEsol": 0.42, "LDA": 0.41, "RPBE": 0.4, "TASK": 0.46, "the_methods_agree_in_sign": "yes"}, "energy_polarised_upwards_less_downwards_J_per_m2": {"r²SCAN+rVV10": 0.36, "PBEsol": 0.28, "LDA": 0.27, "RPBE": 0.3, "the_methods_agree_in_sign": "yes", "PBEsol_on_a_finer_k-mesh": 0.28, "r²SCAN+rVV10_with_spin": 0.36}, "r²SCAN+rVV10_voltage_on_the_top_electrode_that_would_make_both_equally_stable_to_first_order_V": -0.54}, "what_the_change_does": {"about": "These are against the same capacitor with no change. The changed face was searched afresh, so they include any change in its reconstruction or registry, which can outweigh a small change's own effect. The O goes to O₂ and the N comes from N₂ at 0 K, with no zero-point energy or correction of the molecule's binding.", "without_the_change": "It stays polar, with 64% of the bulk's polarisation across its middle, though at a face it became distorted.", "polarised_upwards": {"outcome": "It stays polar, with 56% of the bulk's polarisation across its middle, though at a face it became distorted.", "shift_of_the_top's_electron_barrier_eV": {"r²SCAN+rVV10": -0.21, "PBEsol": -0.15, "LDA": -0.14, "RPBE": -0.16, "TASK": -0.24, "the_methods_agree_in_sign": "yes"}, "energy_of_the_change_eV_for_each_atom_replaced": {"r²SCAN+rVV10": 3.11, "PBEsol": 2.94, "LDA": 3.05, "RPBE": 2.97, "the_methods_agree_in_sign": "yes", "PBEsol_on_a_finer_k-mesh": 2.93, "r²SCAN+rVV10_with_spin": 3.24}}, "polarised_downwards": {"outcome": "It stays polar, with 80% of the bulk's polarisation across its middle.", "shift_of_the_top's_electron_barrier_eV": {"r²SCAN+rVV10": -0.79, "PBEsol": -0.72, "LDA": -0.71, "RPBE": -0.72, "TASK": -0.87, "the_methods_agree_in_sign": "yes"}, "energy_of_the_change_eV_for_each_atom_replaced": {"r²SCAN+rVV10": 2.52, "PBEsol": 2.48, "LDA": 2.61, "RPBE": 2.47, "the_methods_agree_in_sign": "yes", "PBEsol_on_a_finer_k-mesh": 2.47, "r²SCAN+rVV10_with_spin": 2.64}}}, "polarised_upwards": {"outcome": "It stays polar, with 56% of the bulk's polarisation across its middle, though at a face it became distorted.", "between_the_outermost_cation_planes_A": 17.7, "barriers_at_the_bottom_and_top_eV": {"HSE06's edges on r²SCAN+rVV10's line-up": {"for_electrons": [4.24, 2.35], "for_holes": [1.53, 3.41]}, "r²SCAN+rVV10": {"for_electrons": [3.81, 1.93], "for_holes": [0.79, 2.67]}, "PBEsol": {"for_electrons": [3.31, 1.63], "for_holes": [0.72, 2.4]}, "LDA": {"for_electrons": [3.25, 1.59], "for_holes": [0.74, 2.4]}, "RPBE": {"for_electrons": [3.41, 1.73], "for_holes": [0.74, 2.42]}, "TASK": {"for_electrons": [4.39, 2.32], "for_holes": [0.95, 3.01]}, "PBEsol_on_a_finer_k-mesh": {"for_electrons": [3.3, 1.64], "for_holes": [0.74, 2.4]}, "r²SCAN+rVV10_with_spin": {"for_electrons": [3.79, 1.9], "for_holes": [0.82, 2.71]}}, "upward_field_in_the_film_MV_per_cm": {"r²SCAN+rVV10": -10.6, "PBEsol": -9.5, "LDA": -9.4, "RPBE": -9.5, "TASK": -11.7}, "r²SCAN+rVV10_in_the_middle": {"upward_polarisation_of_its_structure_at_no_field_uC_per_cm2": 30.8, "upward_displacement_field_uC_per_cm2": 25.9, "strain_across_the_film_percent": 0.5}, "r²SCAN+rVV10_cation_planes_from_the_bottom": {"height_A": [0.0, 2.46, 5.08, 7.61, 10.16, 12.7, 15.26, 17.7], "cations'_offset_above_their_layer's_anions_A": [null, 0.08, 0.17, 0.17, 0.18, 0.18, 0.18, null], "that_offset_in_the_bulk_A": [0.29, 0.29, 0.29, 0.29, 0.29, 0.29, 0.29, 0.29], "states_at_the_Fermi_level_per_eV_and_cation": [0.055, 0.0029, 0.00041, 3e-05, 1.7e-05, 0.00015, 0.0025, 0.059], "nearest_phase_of_each_pair_of_neighbouring_layers": ["distorted", "polar upwards, but distorted", "polar upwards", "polar upwards", "polar upwards", "polar upwards", "polar upwards, but distorted"], "cations'_mean_Bader_charge_e": [2.65, 2.67, 2.68, 2.67, 2.67, 2.67, 2.66, 2.59]}, "r²SCAN+rVV10_interfaces": {"bottom": {"outermost_cations_to_the_electrode's_first_plane_A": 1.69, "that_plane's_buckling_A": 0.39, "outermost_non-metals'_heights_beyond_those_cations_A": {"O": [1.05, 1.14, 1.16, 1.16, 1.24, 1.49]}, "contacts_from_the_film_to_the_electrode": [{"pair": "O–Ru", "per_nm2": 7.6, "shortest_and_mean_A": [1.83, 1.93]}, {"pair": "Hf–O", "per_nm2": 6.3, "shortest_and_mean_A": [2.09, 2.34]}, {"pair": "Zr–O", "per_nm2": 5.0, "shortest_and_mean_A": [2.12, 2.32]}, {"pair": "Zr–Ru", "per_nm2": 7.6, "shortest_and_mean_A": [2.92, 3.36]}, {"pair": "Hf–Ru", "per_nm2": 6.3, "shortest_and_mean_A": [3.05, 3.2]}], "the_film_is_reconstructed_here": "Its atoms under the outermost cations lie up to 1.0 Å from the bulk's sites.", "Bader_charge_of_the_electrode's_nearer_half_e_per_nm2": -0.96, "outermost_non-metals'_mean_Bader_charges_e": {"O": -1.07}, "search": "PET-MAD relaxed 192 structures, and DFT tried 4. In J/m² over the chosen one they had 0.00, 0.00, 0.01, 0.05 in r²SCAN+rVV10, roughly, and 0.00, 0.00, 0.00, 0.14 on PET-MAD."}, "top": {"outermost_cations_to_the_electrode's_first_plane_A": 1.39, "that_plane's_buckling_A": 0.94, "outermost_non-metals'_heights_beyond_those_cations_A": {"N": [1.09, 1.63, 1.63], "O": [0.81, 0.82, 1.08]}, "contacts_from_the_film_to_the_electrode": [{"pair": "N–Ru", "per_nm2": 3.8, "shortest_and_mean_A": [1.86, 1.92]}, {"pair": "Hf–O", "per_nm2": 6.3, "shortest_and_mean_A": [2.0, 2.11]}, {"pair": "Zr–O", "per_nm2": 6.3, "shortest_and_mean_A": [2.02, 2.15]}, {"pair": "O–Ru", "per_nm2": 3.8, "shortest_and_mean_A": [2.03, 2.06]}, {"pair": "Hf–Ru", "per_nm2": 7.6, "shortest_and_mean_A": [2.7, 3.33]}, {"pair": "Zr–Ru", "per_nm2": 7.6, "shortest_and_mean_A": [2.99, 3.25]}], "bonds_between_non-metals": [{"pair": "N–N", "per_nm2": 1.3, "shortest_and_mean_A": [1.2, 1.2]}], "the_film_is_reconstructed_here": "Its atoms under the outermost cations lie up to 0.7 Å from the bulk's sites.", "Bader_charge_of_the_electrode's_nearer_half_e_per_nm2": -3.33, "outermost_non-metals'_mean_Bader_charges_e": {"N": -0.68, "O": -1.18}, "search": "PET-MAD relaxed 192 structures, and DFT tried 4. In J/m² over the chosen one they had 0.00, 0.01, 0.15, 0.18 in r²SCAN+rVV10, roughly, and 0.00, 0.10, 0.14, 0.15 on PET-MAD."}}, "r²SCAN+rVV10_structure": {"formula": "O153Hf24Zr24N3Ru30", "cell_A": [[5.245, 0.0, 0.0], [0.005, 15.105, 0.0], [1.498, -6.604, 32.24]], "only_these_atoms_are_printed": "those from 0.7 Å inside the outermost cations' planes to 3.7 Å outside", "atoms_x_y_z_A": "O 4.32 12.65 -3.59; O 1.06 2.38 -3.57; O 0.87 10.06 -3.52; O 2.68 7.50 -3.46; O 4.56 4.94 -3.43; Ru 2.69 13.47 -2.76; Ru 1.28 0.55 -2.73; Ru 4.52 10.91 -2.69; Ru 1.06 8.30 -2.65; Ru 4.79 3.13 -2.62; Ru 2.95 5.73 -2.61; O 2.85 11.73 -1.85; O 5.01 1.29 -1.78; O 4.66 9.13 -1.75; O 1.07 14.04 -1.67; O 1.40 6.54 -1.61; O 2.41 1.34 -1.49; O 3.37 4.04 -1.46; O 0.19 11.57 -1.24; O 0.73 3.73 -1.16; O 3.99 6.53 -1.16; O 3.67 14.10 -1.14; O 1.89 9.12 -1.05; Zr 2.41 2.70 -0.04; Hf 5.00 5.10 -0.04; Hf 5.10 15.08 -0.03; Hf 0.24 9.89 0.01; Zr 2.51 7.46 0.05; Zr 2.83 12.66 0.05; Hf 4.89 2.10 17.54; Hf 4.90 12.58 17.56; Zr 2.06 10.15 17.63; Zr 2.24 5.19 17.67; Zr 2.30 14.83 17.84; Hf 5.19 7.60 17.98; O 0.26 10.93 18.51; O 3.70 6.18 18.52; O 1.29 1.34 18.57; O 1.64 8.49 18.78; N 3.41 13.39 18.79; O 3.91 0.89 18.96; O 0.92 5.93 19.08; O 0.77 13.56 19.08; N 3.30 3.41 19.33; N 4.49 3.55 19.33; O 2.65 10.94 19.39; O 4.28 8.49 19.51; Ru 4.32 14.26 20.16; Ru 2.49 1.81 20.23; Ru 0.98 11.76 20.26; Ru 0.79 4.12 20.28; Ru 2.68 9.19 20.38; Ru 4.43 6.68 20.40; O 2.71 15.03 21.01; O 4.62 12.53 21.07; O 1.08 10.01 21.14; O 2.82 7.42 21.19; O 0.97 2.43 21.23; O 4.53 4.97 21.26"}}, "polarised_downwards": {"outcome": "It stays polar, with 80% of the bulk's polarisation across its middle.", "between_the_outermost_cation_planes_A": 17.72, "barriers_at_the_bottom_and_top_eV": {"HSE06's edges on r²SCAN+rVV10's line-up": {"for_electrons": [2.37, 3.36], "for_holes": [3.37, 2.38]}, "r²SCAN+rVV10": {"for_electrons": [1.95, 2.94], "for_holes": [2.64, 1.65]}, "PBEsol": {"for_electrons": [1.61, 2.5], "for_holes": [2.41, 1.52]}, "LDA": {"for_electrons": [1.56, 2.46], "for_holes": [2.41, 1.51]}, "RPBE": {"for_electrons": [1.72, 2.61], "for_holes": [2.41, 1.52]}, "TASK": {"for_electrons": [2.36, 3.43], "for_holes": [2.96, 1.89]}, "PBEsol_on_a_finer_k-mesh": {"for_electrons": [1.62, 2.51], "for_holes": [2.4, 1.51]}, "r²SCAN+rVV10_with_spin": {"for_electrons": [1.82, 2.89], "for_holes": [2.77, 1.7]}}, "upward_field_in_the_film_MV_per_cm": {"r²SCAN+rVV10": 5.6, "PBEsol": 5.0, "LDA": 5.1, "RPBE": 5.0, "TASK": 6.0}, "r²SCAN+rVV10_in_the_middle": {"upward_polarisation_of_its_structure_at_no_field_uC_per_cm2": -44.0, "upward_displacement_field_uC_per_cm2": -41.4, "strain_across_the_film_percent": 0.3}, "r²SCAN+rVV10_cation_planes_from_the_bottom": {"height_A": [0.0, 2.46, 5.01, 7.55, 10.08, 12.62, 15.16, 17.72], "cations'_offset_above_their_layer's_anions_A": [null, -0.23, -0.24, -0.24, -0.24, -0.24, -0.22, null], "that_offset_in_the_bulk_A": [-0.29, -0.29, -0.29, -0.29, -0.29, -0.29, -0.29, -0.29], "states_at_the_Fermi_level_per_eV_and_cation": [0.046, 0.0023, 0.00014, 1.1e-05, 1.1e-05, 0.00015, 0.0019, 0.039], "nearest_phase_of_each_pair_of_neighbouring_layers": ["polar downwards, but distorted", "polar downwards", "polar downwards", "polar downwards", "polar downwards", "polar downwards", "polar downwards"], "cations'_mean_Bader_charge_e": [2.62, 2.66, 2.67, 2.67, 2.67, 2.67, 2.67, 2.63]}, "r²SCAN+rVV10_interfaces": {"bottom": {"outermost_cations_to_the_electrode's_first_plane_A": 1.47, "that_plane's_buckling_A": 0.54, "outermost_non-metals'_heights_beyond_those_cations_A": {"O": [0.75, 0.77, 0.85, 0.98, 1.04, 1.25]}, "contacts_from_the_film_to_the_electrode": [{"pair": "O–Ru", "per_nm2": 7.6, "shortest_and_mean_A": [1.86, 2.02]}, {"pair": "Zr–O", "per_nm2": 6.3, "shortest_and_mean_A": [2.02, 2.17]}, {"pair": "Hf–O", "per_nm2": 5.0, "shortest_and_mean_A": [2.03, 2.09]}, {"pair": "Hf–Ru", "per_nm2": 6.3, "shortest_and_mean_A": [2.67, 3.21]}, {"pair": "Zr–Ru", "per_nm2": 7.6, "shortest_and_mean_A": [2.93, 3.22]}], "the_film_is_reconstructed_here": "Its atoms under the outermost cations lie up to 0.7 Å from the bulk's sites.", "Bader_charge_of_the_electrode's_nearer_half_e_per_nm2": -2.44, "outermost_non-metals'_mean_Bader_charges_e": {"O": -1.15}, "search": "PET-MAD relaxed 192 structures, and DFT tried 4. In J/m² over the chosen one they had 0.00, 0.00, 0.06, 0.03 in r²SCAN+rVV10, roughly, and 0.00, 0.00, 0.05, 0.08 on PET-MAD."}, "top": {"outermost_cations_to_the_electrode's_first_plane_A": 1.62, "that_plane's_buckling_A": 0.46, "outermost_non-metals'_heights_beyond_those_cations_A": {"N": [1.38, 1.49, 1.5], "O": [1.06, 1.07, 1.35]}, "contacts_from_the_film_to_the_electrode": [{"pair": "N–Ru", "per_nm2": 3.8, "shortest_and_mean_A": [1.66, 1.89]}, {"pair": "O–Ru", "per_nm2": 3.8, "shortest_and_mean_A": [1.98, 1.99]}, {"pair": "Hf–O", "per_nm2": 6.3, "shortest_and_mean_A": [2.03, 2.26]}, {"pair": "Zr–O", "per_nm2": 5.0, "shortest_and_mean_A": [2.04, 2.21]}, {"pair": "Zr–Ru", "per_nm2": 6.3, "shortest_and_mean_A": [3.03, 3.22]}, {"pair": "Hf–Ru", "per_nm2": 7.6, "shortest_and_mean_A": [3.12, 3.32]}], "bonds_between_non-metals": [{"pair": "N–N", "per_nm2": 1.3, "shortest_and_mean_A": [1.22, 1.22]}], "Bader_charge_of_the_electrode's_nearer_half_e_per_nm2": -2.06, "outermost_non-metals'_mean_Bader_charges_e": {"N": -0.53, "O": -1.14}, "search": "PET-MAD relaxed 192 structures, and DFT tried 4. In J/m² over the chosen one they had 0.00, 0.08, 0.17, 0.20 in r²SCAN+rVV10, roughly, and 0.00, 0.04, 0.20, 0.21 on PET-MAD."}}, "r²SCAN+rVV10_structure": {"formula": "O153Hf24Zr24N3Ru30", "cell_A": [[5.245, 0.0, 0.0], [0.005, 15.105, 0.0], [-1.189, 3.209, 32.233]], "only_these_atoms_are_printed": "those from 0.7 Å inside the outermost cations' planes to 3.7 Å outside", "atoms_x_y_z_A": "O 2.20 12.66 -3.44; O 0.48 0.01 -3.43; O 3.96 2.48 -3.40; O 3.98 10.11 -3.40; O 0.44 7.59 -3.33; O 2.26 5.05 -3.27; Ru 0.60 13.38 -2.64; Ru 2.37 10.91 -2.62; Ru 4.15 0.74 -2.57; Ru 4.08 8.37 -2.50; Ru 0.63 5.83 -2.48; Ru 2.44 3.24 -2.47; O 0.76 11.57 -1.74; O 2.41 9.16 -1.63; O 2.57 1.42 -1.57; O 4.13 14.09 -1.36; O 4.26 6.58 -1.32; O 0.01 1.47 -1.25; O 1.05 4.20 -1.20; O 3.38 11.61 -1.04; O 1.60 6.75 -0.98; O 3.65 3.77 -0.85; O 1.34 13.88 -0.77; O 4.79 9.20 -0.75; Hf 5.08 12.53 -0.22; Zr 2.75 15.11 -0.11; Zr 2.68 5.32 -0.07; Hf 0.10 2.87 0.07; Zr 2.98 9.98 0.13; Hf 0.11 7.55 0.20; Hf 0.08 0.14 17.58; Zr 2.71 12.57 17.64; Zr 2.57 7.48 17.66; Hf 0.24 10.20 17.67; Zr 3.03 2.53 17.72; Hf 0.51 4.64 18.05; O 3.78 0.87 18.78; O 1.90 10.99 18.79; O 1.63 3.24 19.07; O 2.16 5.74 19.08; N 0.16 13.10 19.10; N 4.80 6.39 19.21; N 4.11 7.40 19.22; O 4.33 3.40 19.30; O 1.25 8.36 19.33; O 1.01 0.62 19.38; O 4.50 10.46 19.42; O 2.86 13.29 19.54; Ru 1.06 13.92 20.23; Ru 4.69 1.54 20.40; Ru 2.98 11.42 20.42; Ru 2.79 4.11 20.43; Ru 1.07 6.72 20.45; Ru 4.87 8.81 20.46; O 4.82 14.86 21.22; O 3.09 2.31 21.24; O 3.20 9.66 21.27; O 1.24 4.88 21.30; O 1.43 12.25 21.30"}}, "notes_on_the_results": {"doubts": ["With the film polarised upwards, the top electrode's plane 1, counted from the film, rearranged, with atoms 1.0 Å (rms) from its crystal's sites.", "With the film polarised downwards, spin moves r²SCAN+rVV10's barriers by up to 0.134 eV (2.9% of its gap), and the voltage across the film from 0.991 to 1.075 V (by 8%).", "Spin moves one of its differences of energy by 0.39 eV a cell (by 4%), as is shown beside it."]}, "run_times": ["r²SCAN+rVV10 relaxation of the film's bulk crystal in VASP (12 atoms): 974 s on 32 vCPUs (AMD EPYC).", "r²SCAN+rVV10, PBEsol, LDA, RPBE, TASK band edges of the film's bulk crystal in VASP (12 atoms): 110 s on 32 vCPUs (AMD EPYC).", "HSE06 band edges of the film's bulk crystal in VASP (12 atoms): 2,856 s on 32 vCPUs (AMD EPYC).", "r²SCAN+rVV10 Berry phases and PBEsol optical permittivity of the film's bulk crystal in VASP (12 atoms): 1,084 s on 32 vCPUs (AMD EPYC).", "r²SCAN+rVV10 relaxation of an electrode's bulk crystal in VASP (6 atoms): 665 s on 16 vCPUs (AMD EPYC).", "r²SCAN+rVV10 relaxation and single points of a molecule in VASP, 2 runs (2 atoms): 178 to 313 s each on 16 vCPUs (AMD EPYC).", "search for an interface's structure with the learned potential PET-MAD, 4 runs (162 atoms): 807 to 1,305 s each on 32 vCPUs (AMD EPYC, Intel Xeon).", "first relaxation of a capacitor with the learned potential PET-MAD, 18 runs (198 to 234 atoms): 18 to 29 s each on 8 vCPUs (AMD EPYC, Intel Xeon).", "r²SCAN+rVV10 relaxation of a capacitor in VASP, with steps from PET-MAD, 20 runs (198 to 234 atoms): 1,943 to 11,093 s each on 32 vCPUs (AMD EPYC, Intel Xeon).", "r²SCAN+rVV10 single point of a capacitor in VASP, with Bader charges by critic2, 3 runs (234 atoms): 1,916 to 2,506 s each on 32 vCPUs (AMD EPYC, Intel Xeon).", "PBEsol, LDA, RPBE single points of a capacitor in VASP, 3 runs (234 atoms): 1,824 to 2,360 s each on 32 vCPUs (AMD EPYC, Intel Xeon).", "PBEsol single point of a capacitor in VASP, 3 runs (234 atoms): 1,771 to 3,593 s each on 32 vCPUs (AMD EPYC, Intel Xeon).", "r²SCAN+rVV10 single point of a capacitor with spin in VASP, 3 runs (234 atoms): 4,244 to 5,363 s each on 32 vCPUs (AMD EPYC, Intel Xeon).", "TASK single point of a capacitor in VASP, 3 runs (234 atoms): 1,952 to 2,730 s each on 32 vCPUs (AMD EPYC).", "r²SCAN+rVV10 band edges and Berry phase of a crystal that repeats the film's middle in VASP, 3 runs (12 atoms): 71 to 126 s each on 32 vCPUs (AMD EPYC, Intel Xeon)."]}